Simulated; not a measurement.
{"formula": "Ge(TeO3)2", "space_group": "P2_1/c", "property": "point defect", "of": {"defect": "Sb on Te's site"}, "method": {"name": "r²SCAN supercell at one k-point, searched from several starting structures in PBEsol, relaxed in VASP, given its energies by single points in our DFT code, corrected for its size, and set against HSE06's band edges", "program": "VASP 6.6.1 for the supercells' structures, with our DFT code for their energies, our DFT code for the band edges and the permittivity, and pydefect 0.10.1 for the correction", "known_error": "Twenty donors' levels were 0.15 eV from measured ones on average, but the seven deeper than 0.1 eV were 0.4 off and the worst 1.4, and localised holes were up to 0.8 eV too deep; formation energies were 0.5 eV off for Schottky and Frenkel pairs, nearly all in halides, and a like calculation of neutral oxygen vacancies was 0.8 eV off. All those tests but the oxygen vacancies' had VASP's energies for the supercells, and not our DFT code's. The cells weren't relaxed again in our DFT code, which would usually change the energies only slightly."}, "notes": ["Charges from +3 to −1 were calculated, in a supercell of 72 atoms whose images lie 10.5 Å apart. There, at one mean-value k-point, away from Γ, VASP relaxed 15 defect structures with PBEsol, and then, with r²SCAN, the best at each charge that the defect held. A relaxation stops, often at its first step in the second functional, once it is predicted to gain under 4 meV more in the first or 8 meV in the second, and that gain is counted. One that runs out of steps may have up to 50 meV left. The size correction (after Kumagai and Oba) uses a static permittivity of 7.6 to 9.2 by axis.", "The remaining notes are on the crystal's structure and ground state.", "The gap in r²SCAN is typically 20 to 30% too narrow, by our tests."], "caution": "Some of these results are doubtful; see the notes after them.", "values": {"host_band_gap_eV": 5.38, "stable_charges": [3, 0, -1], "further_charges_may_be_stable": true, "transition_levels": [{"charges": "+3/0", "above_valence_band_eV": null, "below_conduction_band_eV": null}, {"charges": "0/-1", "above_valence_band_eV": 2.13, "below_conduction_band_eV": 3.25, "kind": "hole localised at the defect"}], "formation_energy_with_fermi_level_at_valence_band_top_eV": {"+3": -0.33, "+2": 0.69, "+1": 0.98, "0": 1.62, "-1": 3.75}, "formation_energy_with_fermi_level_in_mid_gap_eV": 1.06, "growth_for_these_energies": {"favours_the_defect": "most", "chemical_potentials_from_elements_at_0_K_eV": {"Sb": -1.27, "Te": 0.0}, "in_equilibrium_with": ["solid GeO₂ from the Materials Project", "solid SbO₂ from the Materials Project"]}, "unpaired_electrons": {"+3": 2, "0": 1, "-1": 0}}, "structure": {"cell": {"a": 5.249, "b": 7.129, "c": 8.955, "beta": 124.51}, "sites": [["Ge", "2a", 0, 0, 0], ["Te", "4e", 0.3, 0.1565, 0.7804], ["O", "4e", 0.1867, 0.0877, 0.2383], ["O", "4e", 0.2742, 0.7076, 0.588], ["O", "4e", 0.2882, 0.1477, 0.9887]], "relaxed_in": "r²SCAN", "starting_structure": "a measured one from the Crystallography Open Database"}, "ground_state": {"method": "r²SCAN", "program": "our DFT code", "energy_above_hull_meV_per_atom": 0, "magnetic_order": "none"}, "notes_on_the_results": {"notes": ["Aligned by the mean electrostatic potential, HSE06's valence-band top lies 0.62 eV below r²SCAN's, and its conduction-band bottom 0.30 eV above r²SCAN's, whose gap is 4.46 eV with the supercell's settings. These values leave out spin–orbit coupling, which narrows the ground state's gap by 0.09 eV. Unless it is said below, a deep level stays put while those edges move, so its depth changes by that edge's shift.", "The formation energies and levels are from single points in our DFT code with r²SCAN, at the same k-point, on the structures that VASP relaxed: the perfect cell's and the defect's at charges of +3, +2, +1, 0 and −1, and also as the trapped hole distorts it. The elements' energies are our DFT code's too, as the chemical potentials are. The structures, the spins, the orbitals that decide which states count and the relaxation that follows a capture are VASP's. So are r²SCAN's own gap and band edges above, and the energy by which the perfect crystal traps a carrier, which therefore compares only roughly with the energies here.", "The level (+3/0) isn't settled, since if the localised hole comes out too deep, it comes out too near the valence band. The crossing (+3/−1) doesn't depend on that, and lies 1.02 eV above the valence-band top. At the level (0/−1) the hole is localised on and around one Sb (one with 3 O neighbours). Its energy is taken from the orbital that it empties, in the distorted cell with that orbital filled, since r²SCAN would spread it out, and moves with the valence-band top from r²SCAN to HSE06. In our tests holes that spread this far over their neighbours came out 0.2 to 0.3 eV too deep in a cell of the usual size.", "At a charge of −1, it has 3 O at 1.97 to 2.01 Å, where Te had 3 O at 1.89 Å. At a charge of +3, with two unpaired electrons and 93% of the atoms' spin on two O, it has 3 O at 1.96 to 2.23 Å, where Te had 3 O at 1.89 Å (of which 2 O are now 3.05 to 3.36 Å away), and lies 1.2 Å off the site, and one O atom has moved 1.6 Å off its site, and two O have formed a bond of 1.23 Å. At a charge of 0 the defect has the localised hole. 38% of its orbital is on one Sb, with 48% in all on three O nearby. The Sb's 3 bonds to O, of 1.97 to 2.01 Å, shorten by 0.07 Å.", "At a charge of +1 it or the atoms near it can rearrange, but the best such structure that was found misses being stable by 0.01 eV where it comes nearest: it has 5 O at 1.90 to 2.25 Å, where Te had 3 O at 1.89 Å, and lies 0.6 Å off the site.", "The following capture's numbers are only for information, and aren't settled, since the carrier is loosely trapped, and in GaN such a one's emission came out 0.8 eV too low. At a charge of 0 the defect can capture an electron from the conduction-band bottom, which frees 3.25 eV. The atoms then move, by 2.2 amu^½ Å in mass-weighted distance, and give 0.79 eV to phonons, so the emission peaks at 2.46 eV. Of that relaxation, 0.29 eV is the correction for the cell's size, mostly for the ions' polarisation beyond it. The motion and its forces are only those within the cell. By the forces that set off that motion, the phonons' mean energy is 69 meV, and so the Huang–Rhys factor is 12. That makes the band 0.55 eV wide at half its height in the cold, and 0.59 eV at 300 K. The two states' parabolas cross 1.9 eV up, which is the classical barrier to capture without light. Any error in HSE06's gap passes into these energies.", "By this method a hole also traps itself in the perfect crystal, by 0.50 eV, so no more than the rest of its depth binds it to the defect.", "These numbers aren't settled, and are only for information. Counted from the valence-band top, the runs put the level (+3/0) at 0.65 eV.", "O₂ is taken as no richer than at 1000 K and 1 bar, and all else is at 0 K. With the Fermi level less than 0.11 eV above the valence-band top, or less than 1.63 eV below the conduction-band bottom, its energy is below zero, so it would form until it had pushed the Fermi level back.", "The size correction reaches 1.7 eV, so the energy at a charge of +3 is less sure. Each charge's spin was chosen at a k-point that splits degenerate levels, and in PBEsol unless another came close there, so a higher one may be the true one. Only the nearest neighbours are listed, so longer bonds may be left out. HSE06 often makes so wide a gap too narrow, by a few tenths of an eV or, in the widest, by over 2 eV, so levels may lie further from one edge or both than is given, and one just inside the true gap may be missed. The edges' error also passes into the formation energies of charged states, and of those with a shallow or localised carrier."]}, "run_times": {"this_property": ["Our DFT code, r²SCAN single point, 8 runs: from 9 s (18 atoms, 36 k-points) to 88 s (72 atoms, 1 k-point, spin-polarised, charged cell) on 4 vCPUs, summing to 7.2 min.", "Our DFT code, HSE06 single point with band energies (18 atoms, 24 k-points, bands at 4 k-points): 73 s on 16 vCPUs (AMD EPYC).", "Our DFT code, r²SCAN single point with band energies, 2 runs (18 atoms, 64 k-points): 19 s (bands at 4 k-points) and 40 s (bands at 14 k-points) on 4 vCPUs.", "Our DFT code, r²SCAN DFPT Γ-point phonons, permittivity and Born charges with their ground state (18 atoms, 36 k-points, further k-points of its own for the field's response): 38 s on 16 vCPUs (AMD EPYC).", "pydefect, finite-size charge corrections, 24 runs: 2 to 4 s each on 4 vCPUs, summing to 61 s.", "Its runs, timed or not, include those on the perfect crystal, and any on an element, but not those behind its hull of competing phases."]}}